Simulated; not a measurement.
{"material": "amorphous SiO₂/largely crystalline HfO₂ with an oxide layer of 75% Lu and 25% Zr", "family": "dipole layers between amorphous silica and largely crystalline hafnia", "design": {"dopant": "Lu", "codopant": "Zr", "share": 25}, "added_cations_1e14_per_cm2": {"Lu": 5.44, "Zr": 1.81}, "method": "Learned potentials made this structure. NEP89 quenched the two films, and PET-MAD relaxed them, and then, with every mass set to 25 u, melted the middle of the stack at 5000 K, held it at 3200 K for 4.5 ps, cooled it to 1400 K in 9 ps and then to 100 K, and relaxed it. r²SCAN at 500 eV (PAW, Γ point, dipole correction) then relaxed it for up to 12 steps, towards 0.12 eV/Å. Atoms tagged 0 stayed where the potentials put them, and those tagged 2 moved as one body. The undoped stacks' and crystalline oxides' values were calculated beforehand in the DFT code, with the same PAW files. A threshold shift is the vacuum step of a blank, which is the same stack with a layer of HfO₂, less this stack's.", "check_against_measurements": "This method missed its check: for six elements, differences between mean shifts were 0.32 V off, where 0.25 was allowed and predicting no change gives 0.44. That supports a large change's direction, and not its size. The other quantities are unchecked. No measured shift was compared for Lu. No measured shift was compared for Zr.", "limits": "There is no silicon channel, gate metal or fixed charge, and the layer was put at the interface by hand. The potentials have no explicit long-range electrostatics. PET-MAD's energies favour large dipoles more than r²SCAN's do, so it probably exaggerates differences between layers. The slab's free faces can set its gap. The melt's height is fixed by an assumed volume for each oxide, which the added thickness mostly repeats.", "note": "This is one small glass. Its step scatters from glass to glass by 0.6 to 1.2 V, depending on the layer, so only the mean of many is a prediction. A state's shares are as the DFT code divides it among the atoms, and another division would give other shares.", "zero_of_the_shifts": "The blank only adds HfO₂ to HfO₂, which should shift nothing, yet its vacuum step lies 0.26 ± 0.05 V from that of the stack with no layer, for an unknown cause. So the zero of these shifts is unsure by about that much, and those from the blank were mostly more negative than the measured ones. This layer's mean shift is negative from the blank and positive from the stack with no layer, so the calculation doesn't show which way it moves a threshold.", "threshold_shift_of_all_cells_V": {"mean": -0.255, "standard_error": 0.071, "cells": 127, "mean_from_the_stack_with_no_layer": 0.009}, "r2SCAN": {"vacuum_step_hafnia_less_silica_eV": -0.28, "slab_gap_eV": 3.661, "highest_filled_state_shares": {"O": 0.96, "Si": 0.0, "Hf": 0.04, "Lu": 0.0, "Zr": 0.0}, "lowest_empty_state_shares": {"O": 0.35, "Si": 0.01, "Hf": 0.2, "Lu": 0.04, "Zr": 0.4}, "threshold_shift_V": -1.01, "largest_force_left_eV_per_angstrom": 0.588, "dopants": {"Lu": {"effective_coordination_number": 4.77, "oxygen_bond_angstrom": 2.183, "share_of_its_oxygens_on_Si": 0.57, "share_of_its_oxygens_on_Hf": 0.43}, "Zr": {"effective_coordination_number": 5.52, "oxygen_bond_angstrom": 2.104, "share_of_its_oxygens_on_Si": 0.45, "share_of_its_oxygens_on_Hf": 0.73}}, "Si_O_Si_bridges": 40, "oxygens_on_one_Si": 16, "O_O_bonds": 0}, "structure_from_the_learned_potentials": {"cell_angstrom": [10.5, 10.5, 29.0], "elements": "O O O Si O Si Si Si Si O O O Si O O Si O O Si O Si O O Si O Si O Si O Si O O O O O Si O O Si O Si O O O O O O Si O O O O O O O Si O Si Si Si Si O Si O O O O O Si O O O O Hf O Hf Hf O O O O O O O O O Hf Hf O O O Hf O Hf O O O O Hf O Hf O O O Hf O Hf Hf O O O O Hf Hf Hf O Hf Hf O Hf O O O Hf Hf Hf O O O Hf O Hf O O O O O O O O Hf O O O O O O Lu O Lu O O Zr O Lu Lu Lu O Lu Zr O O O O O", "tags": "101001111001011111000011000010001111110101010010000100011110101101010100221221221222211121211122222122112111212212211112111122121221112121111222111111111111111111111", "positions_angstrom": [[0.658, 8.222, 9.782], [8.64, 5.703, 7.637], [2.438, 9.844, 9.111], [5.654, 4.928, 6.827], [6.681, 10.021, 8.936], [5.92, 0.966, 9.255], [2.68, 8.385, 14.936], [9.867, 7.861, 10.743], [1.513, 4.744, 9.342], [6.353, 4.644, 8.273], [8.553, 8.902, 7.518], [4.207, 9.607, 17.82], [1.719, 0.686, 8.618], [8.47, 1.419, 12.281], [8.404, 7.924, 9.948], [3.18, 1.052, 10.994], [4.433, 0.859, 9.997], [1.702, 1.4, 10.128], [2.967, 1.622, 6.049], [2.766, 3.223, 5.738], [8.082, 9.222, 9.016], [2.188, 3.916, 8.107], [9.064, 10.363, 9.66], [6.294, 4.369, 14.005], [8.873, 7.211, 5.49], [7.969, 4.474, 8.484], [9.904, 9.843, 5.478], [2.728, 4.519, 6.691], [0.226, 3.952, 10.054], [0.227, 0.651, 6.019], [0.451, 7.987, 6.859], [4.494, 1.259, 5.555], [6.107, 10.124, 14.51], [7.522, 8.669, 12.933], [9.751, 4.053, 12.38], [2.234, 8.301, 9.432], [1.919, 4.277, 14.069], [4.946, 8.696, 12.506], [8.563, 2.838, 6.096], [3.191, 2.184, 12.134], [8.208, 5.837, 6.066], [6.713, 1.989, 10.306], [2.876, 1.287, 7.643], [2.027, 2.649, 17.892], [8.455, 3.114, 7.71], [5.592, 3.574, 5.962], [1.27, 8.11, 15.66], [9.53, 8.482, 6.305], [0.432, 0.506, 7.634], [6.58, 5.996, 6.019], [1.726, 0.815, 5.356], [2.558, 8.038, 13.347], [4.114, 5.325, 6.953], [0.811, 6.047, 8.645], [7.326, 1.817, 5.68], [6.224, 9.586, 13.01], [2.837, 10.226, 11.953], [3.276, 3.922, 14.888], [3.402, 8.66, 12.109], [1.43, 6.865, 7.393], [6.937, 1.804, 11.924], [1.761, 5.754, 6.242], [9.563, 4.759, 10.948], [8.23, 4.522, 10.074], [8.563, 4.352, 5.41], [2.457, 4.902, 10.609], [5.712, 1.647, 7.794], [3.148, 7.91, 10.712], [5.797, 2.002, 6.223], [6.048, 0.485, 12.183], [2.737, 7.598, 8.024], [9.898, 2.016, 5.715], [8.171, 2.84, 21.83], [9.644, 9.839, 23.215], [4.558, 3.178, 17.856], [9.646, 2.839, 23.215], [1.807, 8.089, 22.112], [4.323, 8.12, 19.824], [0.44, 4.587, 23.582], [2.92, 6.339, 21.827], [7.371, 2.873, 18.076], [5.641, 6.341, 21.633], [8.499, 1.091, 23.643], [3.248, 4.589, 23.641], [8.169, 6.342, 21.831], [9.465, 0.538, 17.785], [5.738, 2.9, 19.537], [2.783, 8.115, 18.457], [0.44, 8.09, 23.585], [7.007, 5.741, 13.595], [5.64, 9.84, 21.634], [5.562, 9.8, 19.493], [4.294, 1.112, 19.416], [0.286, 6.344, 19.483], [0.394, 2.839, 21.627], [5.688, 1.089, 23.59], [2.922, 2.84, 21.826], [8.5, 8.092, 23.644], [4.394, 2.838, 23.217], [3.922, 7.613, 15.663], [7.058, 1.091, 22.119], [3.247, 1.09, 23.64], [4.253, 4.592, 19.849], [10.071, 8.904, 11.946], [7.059, 4.59, 22.117], [8.44, 1.847, 15.66], [5.506, 6.272, 19.618], [7.532, 1.084, 17.199], [0.391, 9.838, 21.628], [6.836, 9.565, 17.671], [0.392, 6.34, 21.628], [8.501, 4.592, 23.642], [7.953, 7.768, 17.625], [7.056, 8.091, 22.12], [1.809, 4.588, 22.112], [9.948, 6.62, 13.996], [2.876, 4.523, 18.394], [0.03, 9.528, 16.858], [6.766, 4.611, 20.043], [4.391, 9.839, 23.218], [3.303, 9.897, 15.091], [1.724, 9.739, 17.881], [1.517, 4.766, 19.885], [3.689, 1.372, 17.56], [1.808, 1.09, 22.111], [9.645, 6.34, 23.214], [9.823, 8.053, 18.258], [5.689, 4.589, 23.587], [6.581, 4.349, 15.653], [4.392, 6.338, 23.217], [5.644, 2.839, 21.633], [5.291, 9.381, 16.089], [1.597, 7.888, 19.986], [0.734, 0.72, 15.62], [3.247, 8.089, 23.639], [4.148, 6.37, 17.996], [0.44, 1.09, 23.582], [6.768, 1.013, 19.863], [1.544, 6.297, 17.82], [9.216, 5.362, 18.702], [8.202, 4.56, 17.227], [2.919, 9.84, 21.827], [8.168, 9.84, 21.83], [5.688, 8.089, 23.592], [9.964, 3.988, 16.189], [5.512, 0.959, 16.667], [3.314, 2.35, 15.287], [0.376, 5.97, 15.702], [3.265, 4.874, 16.205], [9.34, 2.551, 13.866], [8.71, 6.309, 16.252], [6.402, 7.622, 15.893], [8.235, 7.353, 14.334], [4.636, 4.502, 14.098], [0.162, 2.14, 17.032], [1.567, 3.652, 12.063], [10.075, 0.354, 11.34], [6.639, 5.976, 17.805], [2.255, 0.992, 14.062], [5.174, 5.969, 16.27], [0.57, 1.701, 12.911], [6.907, 7.98, 19.713], [8.819, 8.802, 15.915], [6.719, 3.076, 13.03], [9.958, 6.297, 11.143]]}, "structure_after_r2SCAN": {"cell_angstrom": [10.5, 10.5, 29.0], "elements": "O O O Si O Si Si Si Si O O O Si O O Si O O Si O Si O O Si O Si O Si O Si O O O O O Si O O Si O Si O O O O O O Si O O O O O O O Si O Si Si Si Si O Si O O O O O Si O O O O Hf O Hf Hf O O O O O O O O O Hf Hf O O O Hf O Hf O O O O Hf O Hf O O O Hf O Hf Hf O O O O Hf Hf Hf O Hf Hf O Hf O O O Hf Hf Hf O O O Hf O Hf O O O O O O O O Hf O O O O O O Lu O Lu O O Zr O Lu Lu Lu O Lu Zr O O O O O", "tags": "101001111001011111000011000010001111110101010010000100011110101101010100221221221222211121211122222122112111212212211112111122121221112121111222111111111111111111111", "positions_angstrom": [[0.625, 8.2, 9.783], [8.64, 5.703, 7.637], [2.395, 9.828, 9.116], [5.654, 4.928, 6.827], [6.681, 10.021, 8.936], [5.925, 0.938, 9.23], [2.858, 8.103, 14.925], [9.834, 7.807, 10.748], [1.5, 4.736, 9.338], [6.353, 4.644, 8.273], [8.553, 8.902, 7.518], [4.377, 8.886, 17.678], [1.719, 0.686, 8.618], [8.576, 1.234, 12.235], [8.391, 7.912, 9.933], [3.218, 1.021, 10.949], [4.446, 0.803, 9.948], [1.704, 1.38, 10.128], [2.967, 1.622, 6.049], [2.766, 3.223, 5.738], [8.082, 9.222, 9.016], [2.188, 3.916, 8.107], [9.086, 10.346, 9.647], [6.369, 4.052, 13.804], [8.873, 7.211, 5.49], [7.969, 4.474, 8.484], [9.904, 9.843, 5.478], [2.728, 4.519, 6.691], [0.214, 3.928, 10.012], [0.227, 0.651, 6.019], [0.451, 7.987, 6.859], [4.494, 1.259, 5.555], [6.216, 9.829, 14.371], [7.569, 8.225, 12.855], [9.771, 3.91, 12.342], [2.199, 8.278, 9.424], [2.073, 4.354, 13.958], [4.987, 8.473, 12.402], [8.563, 2.838, 6.096], [3.249, 2.179, 12.024], [8.208, 5.837, 6.066], [6.759, 1.896, 10.277], [2.876, 1.287, 7.643], [2.056, 2.0, 17.737], [8.455, 3.114, 7.71], [5.592, 3.574, 5.962], [1.555, 7.676, 15.766], [9.53, 8.482, 6.305], [0.432, 0.506, 7.634], [6.58, 5.996, 6.019], [1.726, 0.815, 5.356], [2.572, 8.066, 13.325], [4.114, 5.325, 6.953], [0.811, 6.047, 8.645], [7.326, 1.817, 5.68], [6.354, 9.244, 12.884], [2.921, 10.167, 11.894], [3.389, 3.687, 14.647], [3.443, 8.574, 12.056], [1.43, 6.865, 7.393], [7.042, 1.51, 11.832], [1.761, 5.754, 6.242], [9.556, 4.687, 10.949], [8.222, 4.48, 10.069], [8.563, 4.352, 5.41], [2.441, 4.872, 10.604], [5.712, 1.647, 7.794], [3.112, 7.836, 10.677], [5.797, 2.002, 6.223], [6.281, 0.096, 11.966], [2.737, 7.598, 8.024], [9.898, 2.016, 5.715], [8.303, 2.193, 21.65], [9.777, 9.192, 23.035], [4.468, 2.392, 17.795], [9.779, 2.192, 23.035], [1.94, 7.442, 21.932], [4.403, 7.497, 19.736], [0.573, 3.94, 23.402], [3.053, 5.692, 21.647], [7.249, 2.469, 17.965], [5.774, 5.694, 21.453], [8.632, 0.443, 23.463], [3.38, 3.942, 23.461], [8.301, 5.695, 21.651], [9.546, 0.034, 17.728], [5.75, 2.378, 19.379], [2.898, 7.504, 18.331], [0.572, 7.443, 23.406], [7.266, 5.312, 13.406], [5.773, 9.192, 21.454], [5.658, 9.127, 19.347], [4.313, 0.326, 19.405], [0.424, 5.614, 19.291], [0.526, 2.191, 21.447], [5.821, 0.442, 23.41], [3.055, 2.192, 21.647], [8.632, 7.444, 23.464], [4.527, 2.191, 23.037], [4.132, 7.23, 15.38], [7.19, 0.443, 21.939], [3.379, 0.443, 23.46], [4.379, 4.042, 19.606], [10.072, 8.846, 11.949], [7.192, 3.943, 21.937], [8.532, 1.705, 15.895], [5.66, 5.686, 19.433], [7.562, 0.592, 17.372], [0.524, 9.191, 21.448], [7.002, 8.998, 17.544], [0.524, 5.693, 21.448], [8.633, 3.945, 23.462], [8.083, 7.189, 17.456], [7.188, 7.444, 21.94], [1.942, 3.94, 21.932], [10.218, 6.467, 13.903], [2.99, 3.843, 18.18], [0.167, 9.032, 16.876], [6.865, 4.031, 19.892], [4.524, 9.192, 23.038], [3.437, 9.618, 15.224], [1.925, 9.335, 17.895], [1.681, 4.1, 19.718], [3.62, 0.526, 17.609], [1.941, 0.443, 21.931], [9.777, 5.693, 23.035], [9.96, 7.386, 18.126], [5.821, 3.942, 23.407], [6.628, 3.92, 15.434], [4.524, 5.691, 23.037], [5.776, 2.191, 21.453], [5.511, 8.944, 15.95], [1.689, 7.208, 19.807], [0.788, 0.178, 15.59], [3.379, 7.442, 23.459], [4.334, 5.92, 17.805], [0.572, 0.443, 23.403], [6.898, 0.422, 19.51], [1.705, 5.647, 17.653], [9.575, 4.406, 18.33], [8.306, 3.889, 16.884], [3.052, 9.192, 21.648], [8.301, 9.193, 21.651], [5.82, 7.442, 23.412], [10.222, 3.494, 15.672], [5.587, 0.386, 16.729], [3.291, 2.108, 14.841], [0.562, 5.539, 15.565], [3.523, 4.361, 16.108], [9.389, 2.418, 13.873], [8.837, 5.737, 16.057], [6.606, 7.169, 15.734], [8.41, 6.95, 14.224], [4.738, 4.331, 13.884], [0.163, 1.686, 16.901], [1.598, 3.561, 12.038], [10.199, 0.274, 11.288], [6.822, 5.402, 17.614], [2.226, 0.59, 14.017], [5.321, 5.561, 16.098], [0.636, 1.592, 12.957], [7.029, 7.36, 19.535], [9.026, 8.316, 15.84], [6.693, 2.703, 12.933], [9.915, 6.237, 11.136]]}, "run_times": ["melt and quench of 2 cells with the learned potential PET-MAD, 64 runs (165 atoms): 2,137 to 4,841 s each on 4 vCPUs (AMD EPYC, Intel Xeon).", "r²SCAN relaxation, 127 runs (165 atoms): 140 to 736 s each on 16 vCPUs (AMD EPYC, Intel Xeon).", "HSE06 single point, 4 runs (165 atoms): 404 to 910 s each on 16 vCPUs (AMD EPYC, Intel Xeon)."]}